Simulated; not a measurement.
{"formula": "CuMnTaO6", "space_group": "P4_2nm", "property": "orbital make-up of the electronic states", "method": {"name": "r²SCAN+U (U = 3 eV on Cu and 1.7 eV on Mn), with Löwdin's projections of the states", "program": "our DFT code", "known_error": "In our tests on eleven compounds of Cr to Ni, VASP's U, which acts on other orbitals than our DFT code's, gave the d states 1 to 9 points more of the valence edge, in one made the lowest empty state another band's, and moved the d states' centre up by up to 0.4 eV and the anion's p down by up to 0.6 in the five where those were compared, while another choice of orbitals often changes a share by 10 to 60% of itself."}, "notes": ["Our DFT code projects the states on free atoms' orbitals, made orthogonal by Löwdin's method, and our own script averages over energy, so counts and shares are approximate.", "A shell's centre is the mean energy of the middle 80% of its filled states, over all its element's atoms, and its marks are the means around their 10% and 90% points. Its count includes its share of the bonds, so a formally empty shell has one too.", "What a shell has below the lowest energy that is counted, as in the 2s bands of N, O and F, is left out, so its count can be short.", "Energies are from the valence-band top, and states are counted down to −12 eV. A shell may have gaps between its marks, so its centre is a mean and needn't be a level. Weight in a distant band can pull a mark far out, and the centre too.", "The U lowers the filled states of the shell that it acts on and raises the empty ones, so these figures depend on its size.", "The shares of the highest filled and the lowest empty state are means over any states that are degenerate with them. Those within 0.3 eV can differ, since a flatter band nearby can outweigh that state.", "The rest of the states lies in shells that aren't named, such as most elements' outer s, or in no orbital, as between the atoms. Most metals' empty p shells aren't projected on, so their neighbours' counts and shares take in part of that weight.", "These states are calculated without spin–orbit coupling, which would split Ta 5d.", "The remaining notes are on the crystal's structure and ground state.", "In our tests on ten oxides and oxychlorides of divalent Cu, the gap in r²SCAN with a U missed measured ones by 0.4 eV on average, and was from 1.0 too narrow to 0.4 too wide.", "r²SCAN+U can choose the wrong magnetic order, or give one to a crystal that really has none.", "Where Cu is beyond divalent, the gap and the moments can be false: r²SCAN with a U gave both to LaCuO₃, whose films are paramagnetic metals (Wang et al., arXiv:2504.07369, 2025)."], "caution": "The crystal's structure or ground state is in some doubt; see the notes after the results.", "values": {"filled_shells": {"Cu 3d": {"electrons_per_atom": 8.9, "centre_eV": -5.15, "lower_mark_eV": -6.9, "upper_mark_eV": -2.7}, "Mn 3d": {"electrons_per_atom": 4.7, "centre_eV": -4.23, "lower_mark_eV": -6.2, "upper_mark_eV": -1.5}, "Ta 5d": {"electrons_per_atom": 2.3, "centre_eV": -4.19, "lower_mark_eV": -6.3, "upper_mark_eV": -1.8}, "O 2p": {"electrons_per_atom": 4.9, "centre_eV": -2.99, "lower_mark_eV": -5.9, "upper_mark_eV": -0.8}}, "shares_within_0.3_eV_of_the_valence_band_top_percent": {"O 2p": 98, "Mn 3d": 1, "the rest": 1}, "shares_within_0.3_eV_of_the_conduction_band_bottom_percent": {"Cu 3d": 43, "O 2p": 42, "Mn 3d": 6, "Ta 5d": 3, "the rest": 6}, "shares_of_the_highest_filled_state_percent": {"O 2p": 99}, "shares_of_the_lowest_empty_state_percent": {"Cu 3d": 45, "O 2p": 36, "Mn 3d": 9, "Ta 5d": 4, "the rest": 6}}, "structure": {"cell": {"a": 4.557, "c": 8.896}, "sites": [["Cu", "2a", 0, 0, 0], ["Mn", "2a", 0, 0, 0.3327], ["Ta", "2a", 0, 0, 0.6685], ["O", "4c", 0.1926, 0.1926, 0.4956], ["O", "4c", 0.1906, 0.1906, 0.1726], ["O", "4c", 0.206, 0.206, 0.8297]], "relaxed_in": "r²SCAN+U (U = 3 eV on Cu and 1.7 eV on Mn)", "starting_structure": "a calculated one from the Alexandria database"}, "ground_state": {"method": "r²SCAN+U", "program": "our DFT code", "energy_above_hull_meV_per_atom": 85, "magnetic_order": "antiferromagnetic"}, "notes_on_the_results": {"notes": ["The remaining notes are on the crystal's structure and ground state.", "In its magnetic order, a distortion shifts atoms by up to 0.01 Å, which is averaged out in the structure that is given."]}, "run_times": {"this_property": ["Our DFT code, r²SCAN+U single point with density of states (36 atoms, 112 k-points, 588-point k-mesh for the density of states, spin-polarised): 6.8 min on 16 vCPUs (Intel Xeon)."]}}